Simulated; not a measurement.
{"formula": "SrPdGa3", "space_group": "I4mm", "property": "relaxed structure and formation energy", "method": {"name": "r²SCAN", "program": "dft", "known_error": "On alloys and other crystals with few anions or none in our tests, it missed measured formation enthalpies by 0.05 eV per atom and volumes by 1.5% on average. Its competing phases and elements may have used any of our builds. Put on one zero, their energies agreed within 0.13 meV per atom in nine of ten, but about one magnetic run in fifty ended in another state."}, "notes": ["A learned potential took the relaxation's first steps, and DFT finished it. No distortion of lower symmetry was looked for, except any that an order of spins or orbitals brings, so the crystal may be unstable against one.", "The hull is built from a list of measured and predicted phases of these elements, in the same method. Most of those were relaxed by a learned potential and then loosely by DFT, which in a few left the potential's cell as it was.", "In our tests the cohesive energies of 22 transition metals missed by 0.4 eV per atom on average, and a compound carries its elements' errors in proportion.", "The states at the Fermi level are averaged over about 0.1 eV.", "A label such as Ga1 counts that element's sites, in the structure's order.", "The formation energy is relative to fcc Sr (ferromagnetic in r²SCAN, unlike the real metal; the moments lower that metal by about 8 meV per Sr atom), fcc Pd (ferromagnetic in r²SCAN, unlike the real metal; the moments lower that metal by about 10 meV per Pd atom) and α-Ga."], "structure": {"cell": {"a": 4.354, "c": 10.778}, "sites": [["Sr", "2a", 0, 0, 0], ["Pd", "2a", 0, 0, 0.371], ["Ga", "2a", 0, 0, 0.6061], ["Ga", "4b", 0, 0.5, 0.2506]], "relaxed_in": "r²SCAN", "before_relaxation": {"source": "a calculated one from the Alexandria database", "space_group": "I4mm", "cell": {"a": 4.378, "c": 10.962}, "sites": [["Sr", "2a", 0, 0, 0], ["Pd", "2a", 0, 0, 0.3727], ["Ga", "2a", 0, 0, 0.6053], ["Ga", "4b", 0, 0.5, 0.2509]]}}, "values": {"formation_energy_eV_per_atom": -0.629, "energy_above_hull_meV_per_atom": 29, "cohesive_energy_eV_per_atom": 3.51, "band_gap_eV": 0.0, "states_at_fermi_level_per_eV_per_atom": 0.38, "unenhanced_sommerfeld_coefficient_mJ_per_K2_per_mol_of_atoms": 0.9, "density_g_per_cm3": 6.55, "volume_Å3_per_atom": 20.43, "magnetic_order": "none", "dimensions_of_bonding": 3, "is_polar": true, "nearest_neighbours_Å": {"Pd–Ga": 2.53, "Sr–Ga": 3.28}, "neighbours": {"Sr": "12 Ga (4 at 3.28, 4 at 3.46 and 4 at 3.47 Å) and 4 Pd at 3.38 Å", "Pd": "5 Ga at 2.53 Å and 4 Sr at 3.38 Å", "Ga1": "1 Pd at 2.53 Å, 4 Ga at 2.68 Å and 4 Sr at 3.28 Å", "Ga2": "2 Pd at 2.53 Å, 6 Ga (2 at 2.68 and 4 at 3.08 Å) and 4 Sr (2 at 3.46 and 2 at 3.47 Å) [distorted cuboctahedron]"}, "lowest_mixture_of_other_formulas": [{"formula": "Sr2Pd3Ga5", "space_group": "Ibam", "share_of_atoms": 0.667, "formation_energy_eV_per_atom": -0.704, "structure_is_from": "Alexandria"}, {"formula": "SrGa4", "space_group": "I4/mmm", "share_of_atoms": 0.333, "formation_energy_eV_per_atom": -0.479, "structure_is_from": "the Materials Project"}], "energy_above_that_mixture_meV_per_atom": -1}, "notes_on_the_results": {"notes": ["The crystal lies 29 meV per atom above another structure of this formula, one from the Materials Project in space group Cmcm. That structure has a formation energy of −0.659 eV per atom and 20.1 Å³ per atom, and is listed with 10 atoms in its primitive cell. On its own mesh of k-points, that structure's gap is zero in r²SCAN. The Materials Project or the COD lists a sample in that space group.", "No moments survive from a start with parallel spins."]}, "run_times": {"relaxation_and_ground_state": ["The learned potential PET-MAD, first guess at the structure, which DFT may not use (5 atoms): 11 s on 4 vCPUs (AMD EPYC).", "r²SCAN single point, 4 runs (5 atoms): from 6 s (75 k-points, spin-polarised) to 11 s (864 k-points) on 4 vCPUs, summing to 34 s.", "r²SCAN relaxation, 2 runs (5 atoms): 13 s (400 k-points, 6 steps) and 24 s (864 k-points, 4 steps) on 4 vCPUs.", "r²SCAN single point with band energies (5 atoms, 512 k-points, bands at 184 k-points): 21 s on 4 vCPUs (Intel Xeon).", "Together these used 6.9 vCPU-minutes."]}}